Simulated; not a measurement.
{"formula": "Ta6PtSb", "space_group": "Pm-3", "property": "relaxed structure and formation energy", "method": {"name": "r²SCAN", "program": "our DFT code", "known_error": "On alloys and other crystals with few anions or none in our tests, it missed measured formation enthalpies by 0.05 eV per atom and volumes by 1.5% on average. Its competing phases and elements may have used any of our builds. Put on one zero, their energies agreed within 0.13 meV per atom in nine of ten, but about one magnetic run in fifty ended in another state."}, "notes": ["A learned potential took the relaxation's first steps, and DFT finished it. No distortion of lower symmetry was looked for, except any that an order of spins or orbitals brings, so the crystal may be unstable against one.", "The values with spin–orbit coupling rest on a further run, with no atom moved and the spins started along c. All the others leave it out. In our tests on six compounds, our DFT code and VASP differed by 0.01 eV per atom on average in the coupling's effect on the formation energy.", "The hull is built from a list of measured and predicted phases of these elements, in the same method. Most of those were relaxed by a learned potential and then loosely by DFT, which in a few left the potential's cell as it was.", "In our tests the cohesive energies of 22 transition metals missed by 0.4 eV per atom on average, and a compound carries its elements' errors in proportion.", "The states at the Fermi level are averaged over about 0.1 eV.", "The formation energy is relative to bcc Ta, fcc Pt and rhombohedral Sb.", "Our list of phases has no other structure of this formula, so none was compared."], "caution": "Some of these results are doubtful; see the notes after them.", "structure": {"cell": {"a": 5.224}, "sites": [["Ta", "6f", 0.2473, 0, 0.5], ["Pt", "1a", 0, 0, 0], ["Sb", "1b", 0.5, 0.5, 0.5]], "relaxed_in": "r²SCAN", "before_relaxation": {"source": "a calculated one, made by putting other elements into a structure from the Materials Project or the Crystallography Open Database and relaxing it with the learned potential PET-OMat", "space_group": "Pm-3", "cell": {"a": 5.249}, "sites": [["Ta", "6f", 0.247, 0, 0.5], ["Pt", "1a", 0, 0, 0], ["Sb", "1b", 0.5, 0.5, 0.5]]}}, "values": {"formation_energy_eV_per_atom": -0.241, "energy_above_hull_meV_per_atom": 76, "cohesive_energy_eV_per_atom": 7.24, "band_gap_eV": 0.0, "states_at_fermi_level_per_eV_per_atom": 1.21, "unenhanced_sommerfeld_coefficient_mJ_per_K2_per_mol_of_atoms": 2.86, "density_g_per_cm3": 16.34, "volume_Å3_per_atom": 17.82, "magnetic_order": "ferromagnetic", "kind_of_order_is_decided_in_this_method": false, "net_moment_μB_per_formula_unit": 1.09, "formation_energy_with_spin_orbit_eV_per_atom": -0.257, "band_gap_with_spin_orbit_eV": 0.0, "states_at_fermi_level_with_spin_orbit_per_eV_per_atom": 1.44, "dimensions_of_bonding": 3, "is_polar": false, "nearest_neighbours_Å": {"Ta–Ta": 2.58, "Ta–Pt": 2.91, "Ta–Sb": 2.93}, "neighbours": {"Ta": "10 Ta (1 at 2.58, 1 at 2.64 and 8 at 3.20 Å), 2 Pt at 2.91 Å and 2 Sb at 2.93 Å", "Pt": "12 Ta at 2.91 Å [icosahedron]", "Sb": "12 Ta at 2.93 Å [icosahedron]"}, "lowest_mixture_of_other_formulas": [{"formula": "Ta13Pt3", "space_group": "Pmmm", "share_of_atoms": 0.667, "formation_energy_eV_per_atom": -0.381, "structure_is_from": "our own calculations"}, {"formula": "Ta5Sb4", "space_group": "I4/m", "share_of_atoms": 0.214, "formation_energy_eV_per_atom": -0.208, "structure_is_from": "the Materials Project"}, {"formula": "Ta3Sb", "space_group": "Pm-3n", "share_of_atoms": 0.119, "formation_energy_eV_per_atom": -0.164, "structure_is_from": "the Materials Project"}], "energy_above_that_mixture_meV_per_atom": 76}, "notes_on_the_results": {"notes": ["The magnetic order is undecided, since the lowest states are too close to rank with confidence. DFT often gives a metal weak moments that the real one lacks, so this one's may not be real.", "Spin–orbit coupling's change in the states at the Fermi level is so large that it may come from a sharp peak in the density of states, and is then unreliable."]}, "run_times": {"relaxation_and_ground_state": ["The learned potential PET-MAD, first guess at the structure, which DFT may not use (8 atoms): 18 s on 4 vCPUs (AMD EPYC).", "Our DFT code, r²SCAN single point, 7 runs (8 atoms): from 4 s (54 k-points, spin-polarised) to 29 s (686 k-points, spin-polarised) on 4 vCPUs, summing to 86 s.", "Our DFT code, r²SCAN single point, 2 runs (8 atoms, 250 k-points, spin-polarised, light settings): 7 to 8 s each on 16 vCPUs (AMD EPYC).", "Our DFT code, r²SCAN single point (16 atoms, 5×5×5 k-mesh, spin-polarised, light settings): 3 s on one H100 GPU.", "Our DFT code, r²SCAN relaxation (8 atoms, 250 k-points, spin-polarised, 4 steps): 14 s on 4 vCPUs (Intel Xeon 6975P-C).", "Our DFT code, r²SCAN single point with band energies (8 atoms, 686 k-points, bands at 100 k-points, spin-polarised): 47 s on 4 vCPUs (Intel Xeon Platinum 8259CL).", "Our DFT code, r²SCAN single point with density of states (8 atoms, 128 k-points, 1,024-point k-mesh for the density of states, spin-polarised): 18 s on 4 vCPUs (Intel Xeon 6975P-C).", "Our DFT code, r²SCAN+SOC single point with density of states (8 atoms, 128 k-points, 1,024-point k-mesh for the density of states): 7.5 min on 4 vCPUs (Intel Xeon 6975P-C).", "Together these used 46 vCPU-minutes and 3 s of an H100."]}}